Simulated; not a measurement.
{"film": "organosilicate glass (SiCOH) with one methyl group to three Si", "gas": "O₂", "method": "Plane-wave PAW DFT in VASP 6.6.1, at Γ, in fixed periodic cells with one neutral molecule or atom of the gas. The learned potential PET-MAD-S 1.6, with D3, proposed the sites and paths, and chose the optimiser's steps. It knows no spin, so it was shown N₂ in place of O₂. The search can therefore miss places where O₂ takes an electron from the film or reacts with it. Any structure here was then relaxed on r²SCAN+rVV10's own forces, with a cutoff of 400 eV and VASP's standard PAW datasets for most non-metals. Those settings also gave the vibrations, and leave multiple bonds such as N₂'s about 1% too long. Energies are single points at those structures, with more accurate datasets and a cutoff of 600 eV, in r²SCAN+rVV10, rev-vdW-DF2, PBE0-D3(BJ) and r²SCAN. The last lacks long-range dispersion, and any of them may prefer another site or path than the first's. O₂ is held in its triplet. Energies have no zero-point or thermal term, unless they say so.", "cells": "The film is modelled by 5 periodic cells, with no surface, which were chosen from 12 for a low energy and a wide gap. Each was built from chosen groups, with no dangling bond, by Wooten, Winer and Weaire's bond switching on our own rough springs, at a chosen 1.72 g/cm³, so its chemistry is assumed, and a deposited film has more defects. The learned potential PET-MAD-S 1.6 then relaxed each, with or without a brief anneal, and kept whichever of 60 or more local disturbances lowered it, and r²SCAN+rVV10 relaxed it to zero stress. This case tried 5 of them, with their atoms relaxed again in VASP.", "check_against_measurements": "This case has no verdict of its own. r²SCAN+rVV10's medians, with zero-point energy, were compared with measurements by marks that were set beforehand. Plain, melt-quenched amorphous SiO₂ passes, against silica glass. For He, Ne, H₂, O₂, Ar and N₂ the barriers to diffusion are off by 0.11 eV (14%) on average, and the permeabilities, at 200 to 1,000 °C, by a factor of 5. With Kr too, the permeabilities' activation energies are off by 0.16 eV (19%). Ar's barriers are too high, and O₂'s and N₂'s too low. SiO₂ of ordinary density that was built by bond switching is too open: its permeabilities are about 30 times too high, and their activation energies just miss their mark of 25%. A looser set of four barriers to diffusion, whose real films may differ from these cells, is off by 44%, and misses its mark of 35%. He's in amorphous ZrSiO₄ is within 1%, and water's is too low by under 10% in SiO₂ and by about a quarter in porous SiCOH, but H₂'s in hydrogenated carbon is six times too high. Against membranes that probably have pores or defects, with no mark, the activation energies of He and H₂ in SiC:H are six to eight times too high, and in the most methylated SiCOH, He's is about 20% too high and CO₂'s a third of the measured one. So a deposited film may pass a gas far more easily than these cells do.", "known_errors": "These are of the barrier to permeation in r²SCAN+rVV10, with percentages of the values' mean size. A case's cells scatter by 0.42 eV (37%) on average, as a standard deviation, so a median of five is itself rough. In cells of 22 films, nearly all of light elements, eight k-points or single points in a second code (our DFT code) each moved it by under 0.01 eV (under 1%) on average. Relaxing at the final settings moved it by 0.02 eV (1%), mostly through one cell that fell by a fifth. In the learned potential, eight copies of the cell with one molecule lowered it by 0.04 eV (3%) on average, and by up to 0.12 eV, in the 20 that converged. A harder search from another seed gave the same value, to 0.03 eV, in 24 of 28 cells, a lower one in two, a higher one in one, and no path in one. ", "film_alone": {"atoms_in_a_cell": {"Si": 30, "C": 10, "O": 55, "H": 30}, "density_g_per_cm3": 1.81, "median_gap_at_Γ_eV": {"r²SCAN+rVV10": 6.2, "rev-vdW-DF2": 5.37, "PBE0-D3(BJ)": 8.0, "r²SCAN": 6.34}}, "definitions": "A cell's path is the lowest that was found on which the gas can go on without end, in any one direction, through the periodic film. A window is a narrow place between two voids, and a top is a maximum of the energy along a path. The barrier to permeation is the highest top's energy minus the free gas's, and is negative where the whole path lies below that. The barrier to diffusion is that top's energy minus the cell's lowest site's, for a gas that has come to equilibrium among the sites. The gas has to stay whole, with no new covalent bond, though it may bind to a metal's ion, and H₂O, NH₃, HF and H₂ to any cation. Nothing here includes pinholes, cracks, grain boundaries, pores wider than a cell or transport after a reaction, any of which can carry far more in a real film. The potential searched the windows, dropping any hop in which the gas reacts, and it alone shows that a path joins up. DFT converged those of its tops that could be the highest, and their rivals, and then relaxed to both sides of the highest. A ring is a loop of the film's bonds at that top. The gas is followed in straight lines from the top to the minima on both sides, and may cross the smallest ring well before or after the top, which counts only if that ring is still whole. A larger ring is also named if one was found around the gas at the top. A top's lowest vibration is taken for the one along the path, and is left out. The gas's vibrations are harmonic, with the film held. One whose force constant is negative or under 0.05 eV/Å² is listed as soft, and is raised to that wherever it's used. The film's strain energy is that of its atoms as they stand, with the gas taken away, minus the relaxed film's. Two of the film's atoms count as bonded up to 0.33 Å beyond their covalent radii's sum, but not a metal to a metal, Si or Ge, nor two cations that only share an edge. A bond is listed as broken or made only if their distance also changes by more than 0.5 Å.", "cells_with_a_value": 5, "doubts": ["Some of these results are doubtful; see the notes after them."], "median_barrier_to_permeation_eV": {"r²SCAN+rVV10": 0.25, "rev-vdW-DF2": 0.36, "PBE0-D3(BJ)": 0.43, "r²SCAN": 0.47}, "methods_with_dispersion_agree_on_that": {"on_the_sign": true, "spread_eV": 0.18, "as_a_percent_of_r²SCAN+rVV10's": 72}, "median_barrier_to_diffusion_eV": {"r²SCAN+rVV10": 0.5, "rev-vdW-DF2": 0.57, "PBE0-D3(BJ)": 0.62, "r²SCAN": 0.55}, "r²SCAN+rVV10's_medians_with_the_gas's_zero-point_energy_eV": {"permeation": 0.28, "diffusion": 0.52}, "rough_permeability": {"about": "By transition-state theory at each cell's highest top alone: (kT/h) × (q_top/q_gas) × exp(−E/kT) × L²/(3V) ÷ RT. E is the barrier to permeation with no zero-point energy, L the path's repeat and V the cell's volume. q_top is the partition function of the gas's vibrations there, less the lowest, and q_gas the free ideal gas's in a unit volume, both from the bottoms of their wells. Every method takes r²SCAN+rVV10's vibrations. For a dilute gas, the flux through a film is this times the difference in pressure, divided by the thickness. It leaves out other paths and tops, tunnelling, the film's own motion and any change in the film on heating. It's therefore uncertain by a power of ten at best, and by many where the barrier is high, the film is cold or the cells differ.", "median_log10_of_mol_per_m_s_Pa": {"25 °C": {"r²SCAN+rVV10": -19.6, "rev-vdW-DF2": -21.4, "PBE0-D3(BJ)": -22.7, "r²SCAN": -23.3}, "200 °C": {"r²SCAN+rVV10": -17.7, "rev-vdW-DF2": -18.9, "PBE0-D3(BJ)": -19.6, "r²SCAN": -20.0}, "400 °C": {"r²SCAN+rVV10": -16.7, "rev-vdW-DF2": -17.5, "PBE0-D3(BJ)": -18.0, "r²SCAN": -18.3}}, "r²SCAN+rVV10's_in_each_cell": {"25 °C": [-18.9, -14.0, -22.3, -19.6, -20.6], "200 °C": [-17.4, -13.9, -19.4, -17.7, -18.4], "400 °C": [-16.5, -13.8, -17.9, -16.7, -17.1]}}, "by_cell": {"cell 1": {"search": "The potential tried 74 windows and relaxed 36 hops among 44 sites, in 28,890 force calls. The path repeats after 12.1 Å. DFT was run at 2 of its 6 tops, and at 6 of rival paths.", "highest_top": {"energy_above_the_free_gas_eV": {"r²SCAN+rVV10": 0.2, "rev-vdW-DF2": 0.28, "PBE0-D3(BJ)": 0.34, "r²SCAN": 0.4}, "r²SCAN+rVV10": {"it_is": "a converged saddle", "zero-point_energy_above_the_free_gas's_eV": 0.04, "gas's_wavenumbers_per_cm": [80, 140, 160, 200, 1640], "gas's_bonds_Å": [1.223], "nearest_contacts_Å": "O···H 2.37, O···H 2.48, O···H 2.54, O···O 2.63, O···H 2.66, O···H 2.73", "gas's_Bader_charge": -0.03, "gas's_share_of_its_free_spin": 0.99, "from_its_centre_to_the_untouched_film's_nearest_atom_Å": 1.77, "film's_largest_move_Å": "H 1.04", "film's_strain_energy_eV": 0.22, "film's_bonds_changed": "none", "gas's_atoms_from_its_centre_Å": "O 0.00 0.43 0.43; O 0.00 -0.43 -0.43", "film's_atoms_within_4_Å_of_that_centre": "H 0.17 1.53 -1.93; O 2.51 -0.30 0.75; H -1.99 1.77 -0.71; O -2.45 -0.85 1.09; H -1.35 -2.17 -1.31; H -1.11 0.57 -2.71; O 1.04 -2.42 1.41; H -1.60 2.35 0.92; C -2.40 1.98 0.28; C -0.30 1.28 -2.89; Si 2.50 -1.74 1.47; Si 3.28 1.03 0.25; Si -3.30 0.53 0.96; O 2.60 2.31 0.98; Si -2.54 -2.45 0.79; O 3.18 1.21 -1.36; C -2.25 -2.71 -1.00; H 0.14 1.78 3.44; O -1.44 -3.24 1.68"}}, "barrier_to_diffusion_eV": {"r²SCAN+rVV10": 0.45, "rev-vdW-DF2": 0.48, "PBE0-D3(BJ)": 0.51, "r²SCAN": 0.46}, "the_step_across_that_top_in_r²SCAN+rVV10": {"gas's_move_Å": 5.2, "film's_largest_move_Å": 0.7, "smallest_ring_found_that_the_gas_passes_through": "Si₁₂O₁₂", "top_above_the_minima_on_its_two_sides,_at_the_relaxations'_settings_eV": [0.28, 0.34]}}, "cell 2": {"search": "The potential tried 72 windows and relaxed 35 hops among 37 sites, in 19,224 force calls. The path repeats after 12.1 Å. DFT was run at 4 of its 6 tops, and at 0 of rival paths.", "highest_top": {"energy_above_the_free_gas_eV": {"r²SCAN+rVV10": -0.04, "rev-vdW-DF2": 0.02, "PBE0-D3(BJ)": 0.02, "r²SCAN": 0.11}, "r²SCAN+rVV10": {"it_is": "a converged saddle", "zero-point_energy_above_the_free_gas's_eV": 0.02, "gas's_wavenumbers_per_cm": [50, 60, 110, 120, 1640], "gas's_bonds_Å": [1.224], "nearest_contacts_Å": "O···H 2.46, O···H 2.61, O···H 2.73, O···H 2.87, O···H 2.91, O···H 2.91", "gas's_Bader_charge": -0.02, "gas's_share_of_its_free_spin": 0.99, "from_its_centre_to_the_untouched_film's_nearest_atom_Å": 1.83, "film's_largest_move_Å": "H 1.08", "film's_strain_energy_eV": 0.1, "film's_bonds_changed": "none", "gas's_atoms_from_its_centre_Å": "O -0.37 -0.21 -0.44; O 0.37 0.21 0.44", "film's_atoms_within_4_Å_of_that_centre": "H -0.97 -1.88 1.27; H 2.05 1.03 -1.39; H -1.00 2.52 -0.10; H 0.70 2.12 -1.73; C 1.57 1.62 -2.17; H 0.35 -1.92 2.45; H -1.74 1.37 2.28; H -0.92 0.00 3.05; H 0.98 -1.86 -2.43; C -0.42 -2.52 1.95; H 1.22 0.93 -2.94; H -2.70 2.03 -0.02; C -2.00 2.72 -0.50; H -1.98 2.51 -1.57; C -1.60 0.83 3.22; H 3.43 1.05 1.49; H -0.44 -1.82 -3.50"}}, "barrier_to_diffusion_eV": {"r²SCAN+rVV10": 0.21, "rev-vdW-DF2": 0.2, "PBE0-D3(BJ)": 0.18, "r²SCAN": 0.18}, "the_step_across_that_top_in_r²SCAN+rVV10": {"gas's_move_Å": 5.9, "film's_largest_move_Å": 0.1, "smallest_ring_found_that_the_gas_passes_through": "our search found none, but can miss a large one", "top_above_the_minima_on_its_two_sides,_at_the_relaxations'_settings_eV": [0.22, 0.22]}}, "cell 3": {"search": "The potential tried 74 windows and relaxed 52 hops among 65 sites, in 38,968 force calls. The path repeats after 20.9 Å. DFT was run at 1 of its 7 tops, and at 7 of rival paths.", "highest_top": {"energy_above_the_free_gas_eV": {"r²SCAN+rVV10": 0.41, "rev-vdW-DF2": 0.54, "PBE0-D3(BJ)": 0.61, "r²SCAN": 0.64}, "r²SCAN+rVV10": {"it_is": "a converged saddle", "zero-point_energy_above_the_free_gas's_eV": 0.04, "gas's_wavenumbers_per_cm": [100, 140, 220, 230, 1630], "gas's_bonds_Å": [1.224], "nearest_contacts_Å": "O···H 2.36, O···H 2.45, O···O 2.63, O···H 2.65, O···O 2.67, O···O 2.77", "gas's_Bader_charge": -0.03, "gas's_share_of_its_free_spin": 0.98, "from_its_centre_to_the_untouched_film's_nearest_atom_Å": 1.38, "film's_largest_move_Å": "H 1.05", "film's_strain_energy_eV": 0.36, "film's_bonds_changed": "none", "gas's_atoms_from_its_centre_Å": "O -0.29 0.31 -0.44; O 0.29 -0.31 0.44", "film's_atoms_within_4_Å_of_that_centre": "H 1.85 1.22 -0.87; O -2.06 -1.46 0.69; H 2.37 0.93 0.81; O -0.70 -2.08 -1.58; C 2.17 1.70 0.06; O -0.45 2.52 1.23; H 2.69 -1.41 0.51; O -2.33 0.86 1.93; Si -1.86 -2.54 -0.52; Si 1.01 2.98 0.72; Si -3.09 -0.43 1.37; H -0.66 -1.63 2.95; Si -1.34 2.01 2.46; H -1.08 2.94 -1.52; Si 0.36 -2.10 -2.80; O 0.48 -0.62 -3.46; H -1.67 1.87 -2.81; H 3.13 2.19 -0.15; O 1.81 -2.52 -2.25; O -0.37 1.45 3.61"}}, "barrier_to_diffusion_eV": {"r²SCAN+rVV10": 0.67, "rev-vdW-DF2": 0.75, "PBE0-D3(BJ)": 0.8, "r²SCAN": 0.72}, "the_step_across_that_top_in_r²SCAN+rVV10": {"gas's_move_Å": 8.7, "film's_largest_move_Å": 0.9, "smallest_ring_found_that_the_gas_passes_through": "Si₈O₈", "top_above_the_minima_on_its_two_sides,_at_the_relaxations'_settings_eV": [0.52, 0.62]}}, "cell 4": {"search": "The potential tried 74 windows and relaxed 41 hops among 48 sites, in 30,894 force calls. The path repeats after 16.9 Å. DFT was run at 1 of its 5 tops, and at 7 of rival paths.", "highest_top": {"energy_above_the_free_gas_eV": {"r²SCAN+rVV10": 0.25, "rev-vdW-DF2": 0.36, "PBE0-D3(BJ)": 0.43, "r²SCAN": 0.47}, "r²SCAN+rVV10": {"it_is": "the highest of a few structures that were relaxed across the path, as no saddle converged near the proposed one", "zero-point_energy_above_the_free_gas's_eV": 0.04, "gas's_wavenumbers_per_cm": [110, 140, 160, 170, 1630], "gas's_bonds_Å": [1.224], "nearest_contacts_Å": "O···H 2.32, O···H 2.42, O···H 2.64, O···H 2.65, O···H 2.81, O···O 2.87", "gas's_Bader_charge": -0.03, "gas's_share_of_its_free_spin": 0.99, "from_its_centre_to_the_untouched_film's_nearest_atom_Å": 1.66, "film's_largest_move_Å": "H 1.79", "film's_strain_energy_eV": 0.32, "film's_bonds_changed": "none", "gas's_atoms_from_its_centre_Å": "O 0.48 0.09 0.37; O -0.48 -0.09 -0.37", "film's_atoms_within_4_Å_of_that_centre": "H 0.79 -0.03 -2.31; H 1.95 0.92 -1.36; H -0.55 2.53 0.00; H -1.58 1.90 1.29; H 2.15 -1.59 -0.80; O -0.17 -2.63 1.19; C 1.71 0.56 -2.36; C -0.87 2.69 1.03; O -0.89 -0.72 2.87; H 0.89 -2.45 -1.71; O -2.56 -1.57 1.04; Si -1.38 -2.01 2.04; C 1.70 -2.57 -0.99; O 0.78 1.28 2.96; O -3.33 0.45 -0.46; Si 0.53 2.71 2.21; Si 1.14 -3.36 0.56; H 2.52 -0.12 -2.66; Si -3.64 -1.09 -0.02; Si 0.17 0.05 3.80; O 1.95 3.12 1.53"}}, "barrier_to_diffusion_eV": {"r²SCAN+rVV10": 0.5, "rev-vdW-DF2": 0.57, "PBE0-D3(BJ)": 0.62, "r²SCAN": 0.55}}, "cell 5": {"search": "The potential tried 74 windows and relaxed 56 hops among 58 sites, in 40,748 force calls. The path repeats after 16.6 Å. DFT was run at 5 of its 8 tops, and at 8 of rival paths.", "highest_top": {"energy_above_the_free_gas_eV": {"r²SCAN+rVV10": 0.31, "rev-vdW-DF2": 0.49, "PBE0-D3(BJ)": 0.44, "r²SCAN": 0.53}, "r²SCAN+rVV10": {"it_is": "a converged saddle", "zero-point_energy_above_the_free_gas's_eV": 0.04, "gas's_wavenumbers_per_cm": [90, 140, 170, 190, 1640], "gas's_bonds_Å": [1.223], "nearest_contacts_Å": "O···H 2.35, O···H 2.46, O···H 2.48, O···H 2.68, O···O 2.77, O···H 2.79", "gas's_Bader_charge": -0.03, "gas's_share_of_its_free_spin": 0.99, "from_its_centre_to_the_untouched_film's_nearest_atom_Å": 1.31, "film's_largest_move_Å": "H 1.38", "film's_strain_energy_eV": 0.36, "film's_bonds_changed": "none", "gas's_atoms_from_its_centre_Å": "O -0.57 0.07 -0.22; O 0.57 -0.07 0.22", "film's_atoms_within_4_Å_of_that_centre": "H -0.88 1.80 1.33; H 0.14 0.87 2.45; O 0.69 -0.91 -2.49; H 0.07 -2.64 0.76; O 1.38 1.58 -1.92; C -0.79 1.43 2.35; H 1.75 -2.12 0.95; O -1.50 -2.14 -1.80; C 1.10 -2.99 0.80; O -2.57 -0.83 1.96; Si 1.15 0.50 -3.09; H 3.19 -0.81 -0.66; H -3.26 0.36 -0.85; Si -0.17 -2.29 -2.68; Si -2.28 0.49 2.84; O 3.16 1.19 1.62; H -0.75 2.29 3.01; Si -3.08 -1.99 -1.48"}}, "barrier_to_diffusion_eV": {"r²SCAN+rVV10": 0.57, "rev-vdW-DF2": 0.71, "PBE0-D3(BJ)": 0.63, "r²SCAN": 0.61}, "the_step_across_that_top_in_r²SCAN+rVV10": {"gas's_move_Å": 4.1, "film's_largest_move_Å": 1.4, "smallest_ring_found_that_the_gas_passes_through": "Si₁₁O₁₁", "top_above_the_minima_on_its_two_sides,_at_the_relaxations'_settings_eV": [0.02, 0.5]}}}, "notes_on_the_results": {"doubts": ["The relaxations from the two sides of cell 4's highest top ended in about the same place, so DFT hasn't shown what it joins."]}, "run_times": ["r²SCAN+rVV10 relaxation and vibrations of the free gas, in VASP (2 atoms): 442 s on 16 vCPUs (AMD EPYC).", "single points in r²SCAN+rVV10, then rev-vdW-DF2, then r²SCAN, then PBE0-D3(BJ), in VASP, 16 runs (2 to 127 atoms): 340 to 3,336 s each on 16 vCPUs (AMD EPYC, Intel Xeon).", "r²SCAN+rVV10 relaxation of the film alone, in VASP, 10 runs (125 atoms): 247 to 1,317 s each on 16 vCPUs (AMD EPYC, Intel Xeon).", "the search for sites and paths with the learned potential PET-MAD-S 1.6, 5 runs (127 atoms): 3,622 to 7,016 s each on 16 vCPUs (AMD EPYC).", "r²SCAN+rVV10 relaxation of the gas at a site, in VASP, 20 runs (127 atoms): 538 to 1,222 s each on 16 vCPUs (AMD EPYC, Intel Xeon).", "r²SCAN+rVV10 search for the saddle at a top, in VASP, 41 runs (127 atoms): 689 to 8,166 s each on 16 vCPUs (AMD EPYC, Intel Xeon).", "r²SCAN+rVV10 relaxations from both sides of the highest top, in VASP, 5 runs (127 atoms): 2,382 to 3,316 s each on 16 vCPUs (AMD EPYC).", "single points in r²SCAN+rVV10, in VASP, 10 runs (125 atoms): 170 to 437 s each on 16 vCPUs (AMD EPYC, Intel Xeon).", "r²SCAN+rVV10 vibrations of the gas in the held film, in VASP, 10 runs (127 atoms): 989 to 2,422 s each on 16 vCPUs (AMD EPYC, Intel Xeon)."]}